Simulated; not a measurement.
{"formula": "CuMg2GaS4", "space_group": "I-42m", "property": "phonon spectrum", "method": {"name": "harmonic phonons by finite displacements in r²SCAN", "program": "The DFT code for the forces and phonopy 4.13 for the interpolation, with our own scripts for the force constants and sums", "known_error": "In our tests of r²SCAN on insulators without moments, the highest optical frequency at Γ, without any longitudinal shift, was typically 1.3% from the measured one (91 crystals) and the entropy at 298 K 1.2% (62), with nine in ten within about 6 and 4%, but one soft polar mode was 30% too low."}, "notes": ["The force constants are from frozen waves at 4 distinct wavevectors, on a superlattice that is at least 10 Å across.", "The LO–TO splitting is from Born charges and ε∞ found by perturbation theory with r²SCAN.", "The optical frequencies at Γ are without the shift of the longitudinal modes.", "The sums over the modes are given whether or not the crystal survives to each temperature, and leave out anharmonicity and thermal expansion.", "An instability between the calculated wavevectors could be missed, as could a weak one to a uniform strain.", "The Debye temperature is that of a Debye spectrum with the same mean frequency, and can lie far from the usual one, which rests on the sound waves.", "The dispersion's lines are in the reciprocal axes of the conventional cell, and run from Γ up to the wave that doubles the primitive cell. A point with * is interpolated, which is least sure for the lowest branches, and can make a real mode imaginary. At ζ = 0 the longitudinal modes have their shift for that direction.", "Wavevectors q are in the reciprocal axes of the conventional cell.", "The remaining notes are on the crystal's structure and ground state.", "r²SCAN puts Cu's and Ag's filled d levels too high, so such a compound's gap is typically 0.6 to 1.1 eV too narrow, and can close."], "values": {"has_imaginary_modes": false, "highest_frequency_cm-1": 425, "optical_frequencies_at_gamma_cm-1": [88, 92, 92, 142, 142, 150, 207, 207, 211, 279, 280, 315, 315, 327, 334, 350, 350, 355, 356, 356, 375], "highest_longitudinal_frequency_at_gamma_cm-1": 424, "frequencies_at_zone_boundary_cm-1": {"q = (0, 0, 1)": [64, 64, 80, 100, 100, 117, 117, 119, 134, 199, 206, 206, 245, 308, 312, 325, 325, 347, 347, 354, 360, 363, 363, 425], "q = (1/2, 1/2, 0)": [66, 71, 72, 77, 87, 103, 105, 131, 183, 184, 204, 234, 250, 292, 301, 332, 337, 339, 349, 349, 355, 357, 375, 382], "q = (1/2, 0, 1/2)": [69, 77, 89, 89, 101, 110, 147, 149, 168, 180, 194, 211, 254, 273, 300, 318, 341, 341, 349, 354, 360, 368, 381, 389]}, "dispersion_cm-1": {"(ζ, 0, 0)": {"ζ = 0": [0, 0, 0, 88, 92, 92, 143, 143, 150, 207, 209, 211, 279, 280, 315, 327, 328, 334, 350, 354, 355, 356, 375, 401], "ζ = 1/4*": [45, 53, 71, 86, 99, 101, 131, 143, 158, 184, 206, 219, 274, 275, 314, 320, 327, 346, 347, 351, 356, 361, 376, 398], "ζ = 1/2*": [69, 83, 83, 88, 105, 106, 140, 155, 173, 173, 197, 208, 263, 263, 304, 316, 335, 348, 352, 352, 364, 365, 376, 390], "ζ = 3/4*": [71, 74, 82, 93, 106, 109, 126, 132, 161, 195, 199, 205, 252, 278, 306, 320, 342, 345, 346, 358, 359, 368, 372, 405], "ζ = 1": [64, 64, 80, 100, 100, 117, 117, 119, 134, 199, 206, 206, 245, 308, 312, 325, 325, 347, 347, 354, 360, 363, 363, 425]}, "(ζ, ζ, 0)": {"ζ = 0": [0, 0, 0, 88, 92, 92, 143, 143, 150, 207, 209, 211, 279, 280, 315, 327, 328, 334, 350, 354, 355, 356, 375, 401], "ζ = 1/8*": [27, 38, 59, 87, 92, 101, 131, 145, 155, 196, 199, 223, 276, 279, 318, 320, 325, 342, 349, 350, 356, 360, 375, 400], "ζ = 1/4*": [48, 66, 87, 88, 94, 114, 116, 145, 159, 187, 187, 230, 269, 281, 308, 323, 328, 344, 349, 351, 354, 366, 372, 394], "ζ = 3/8*": [63, 72, 79, 80, 101, 104, 112, 127, 176, 184, 196, 232, 259, 288, 302, 327, 334, 342, 350, 350, 353, 364, 371, 387], "ζ = 1/2": [66, 71, 72, 77, 87, 103, 105, 131, 183, 184, 204, 234, 250, 292, 301, 332, 337, 339, 349, 349, 355, 357, 375, 382]}, "(0, 0, ζ)": {"ζ = 0": [0, 0, 0, 88, 92, 92, 142, 142, 150, 207, 207, 217, 279, 280, 315, 315, 327, 334, 350, 350, 356, 356, 375, 424], "ζ = 1/4*": [24, 24, 43, 89, 93, 93, 139, 139, 146, 207, 207, 214, 276, 284, 317, 317, 320, 342, 350, 350, 357, 357, 373, 424], "ζ = 1/2*": [45, 45, 75, 95, 95, 96, 131, 131, 134, 207, 207, 209, 266, 294, 314, 320, 320, 348, 348, 349, 359, 359, 369, 425], "ζ = 3/4*": [59, 59, 80, 98, 98, 121, 121, 121, 123, 203, 206, 206, 252, 304, 312, 324, 324, 347, 347, 353, 362, 362, 363, 425], "ζ = 1": [64, 64, 80, 100, 100, 117, 117, 119, 134, 199, 206, 206, 245, 308, 312, 325, 325, 347, 347, 354, 360, 363, 363, 425]}}, "density_of_states": {"bin_width_cm-1": 25, "percent_of_modes": [0, 1, 7, 12, 8, 6, 3, 8, 5, 1, 6, 3, 6, 13, 16, 5, 1]}, "mean_frequency_cm-1": 232, "mean_frequency_by_element_cm-1": {"Cu": 103, "Mg": 267, "Ga": 180, "S": 260}, "debye_temperature_of_the_mean_frequency_K": 445, "widest_gap_cm-1": 0, "zero_point_energy_meV_per_atom": 43.2, "vibrational_free_energy_meV_per_atom": {"50 K": 43, "100 K": 40, "200 K": 25, "298 K": 1, "600 K": -113, "1000 K": -323}, "vibrational_entropy_J_per_K_mol_atoms": {"50 K": 2.6, "100 K": 8.4, "200 K": 19.3, "298 K": 27.6, "600 K": 43.9, "1000 K": 56.4}, "isochoric_heat_capacity_J_per_K_mol_atoms": {"50 K": 5.3, "100 K": 11.8, "200 K": 19.3, "298 K": 22.1, "600 K": 24.2, "1000 K": 24.7}, "isochoric_specific_heat_at_298_K_J_per_g_K": 0.569, "mean_on_site_force_constant_N_per_m": {"Cu": 49, "Mg": 119, "Ga": 179, "S": 147}, "rms_displacement_along_one_axis_at_298_K_Å": {"Cu": 0.132, "Mg": 0.107, "Ga": 0.095, "S": 0.097}, "rms_displacement_along_one_axis_at_0_K_Å": {"Cu": 0.055, "Mg": 0.059, "Ga": 0.044, "S": 0.052}, "rms_displacement_by_axis_at_298_K_Å": {"Cu": {"c": 0.14, "perpendicular to c": 0.127}, "Mg": {"c": 0.107, "perpendicular to c": 0.108}, "Ga": {"c": 0.094, "perpendicular to c": 0.096}, "S": {"c": 0.096, "perpendicular to c": 0.098}}}, "structure": {"cell": {"a": 5.494, "c": 10.919}, "sites": [["Cu", "2a", 0, 0, 0], ["Mg", "4d", 0, 0.5, 0.25], ["Ga", "2b", 0, 0, 0.5], ["S", "8i", 0.2464, 0.2464, 0.384]], "relaxed_in": "r²SCAN", "starting_structure": "a calculated one, made by putting other elements into a structure from the Materials Project or the Crystallography Open Database and relaxing it with the learned potential PET-OMat"}, "ground_state": {"method": "r²SCAN", "program": "dft", "energy_above_hull_meV_per_atom": 38, "magnetic_order": "none"}, "notes_on_the_results": {"notes": ["The zone's boundary is listed only where a wave doubles the cell. The softest mode there has 51% of its kinetic energy on Cu, 24% on S and 22% on Ga, and moves the atoms mostly perpendicular to c. Cu moves furthest.", "The spectrum has no gap wider than 6 cm⁻¹."]}, "run_times": {"this_property": ["r²SCAN single point, 11 runs (8 atoms, 128 k-points): 11 to 18 s each on 4 vCPUs (AMD EPYC), summing to 2.9 min.", "r²SCAN single point, 24 runs (16 atoms, 64 k-points): 9 to 16 s each on 16 vCPUs (AMD EPYC), summing to 4.8 min.", "r²SCAN DFPT permittivity and Born charges with their ground state (8 atoms, 5×5×5 k-mesh, further k-points of its own for the field's response): 11 s on 16 vCPUs (AMD EPYC).", "phonopy, phonon spectrum and thermal properties from given force constants (8 atoms): 2 s on 4 vCPUs (Intel Xeon).", "phonopy, phonon density of states from given force constants (8 atoms): 2 s on 4 vCPUs (Intel Xeon).", "phonopy, phonon dispersion from given force constants (8 atoms): 1 s on 4 vCPUs (Intel Xeon).", "Together these used 91 vCPU-minutes."]}}